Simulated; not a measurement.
{"formula": "Hf2ON2", "space_group": "P2_1/c", "property": "spin–orbit splittings at the band edges", "method": {"name": "r²SCAN with spin–orbit coupling", "program": "dft", "known_error": "In our tests on 11 semiconductors with no atom heavier than tellurium, r²SCAN's split-off energies were typically 5% under the measured ones (in Carrier and Wei, arXiv:cond-mat/0403409), while its gaps are usually too narrow, and its spin splittings have had only one test against measurement (Sakano et al., arXiv:1205.3005)."}, "notes": ["The bands, and so the gap, were made self-consistent with spin–orbit coupling, with no atom moved.", "The crystal has an inversion, which with time reversal keeps every level twofold, so no band's spins are split.", "The remaining notes are on the crystal's structure and ground state.", "The gap in r²SCAN is typically 20 to 30% too narrow, by our tests."], "values": {"r²SCAN_gap_without_the_coupling_eV": 2.58, "r²SCAN_gap_with_the_coupling_eV": 2.58, "valence_top_at": "Γ", "conduction_bottom_at": "Γ", "valence_spin_splitting_meV": 0, "valence_spin_splitting_coefficient_α_eV_Å": 0, "conduction_spin_splitting_meV": 0, "conduction_spin_splitting_coefficient_α_eV_Å": 0}, "structure": {"cell": {"a": 5.815, "b": 6.657, "c": 6.022, "beta": 91.88}, "sites": [["Hf", "4e", 0.2313, 0.1304, 0.3913], ["Hf", "4e", 0.2553, 0.6217, 0.4178], ["O", "4e", 0.3451, 0.6134, 0.0838], ["N", "4e", 0.0101, 0.6271, 0.7372], ["N", "4e", 0.3688, 0.1355, 0.0847]], "relaxed_in": "r²SCAN", "starting_structure": "a calculated one from the Materials Project"}, "ground_state": {"method": "r²SCAN", "program": "dft", "energy_above_hull_meV_per_atom": 94, "magnetic_order": "none"}, "notes_on_the_results": {"notes": ["Without the coupling, neither edge is a threefold level that lies clear of the other bands, so no split-off energy is given.", "The remaining notes are on the crystal's structure and ground state.", "The crystal lies 94 meV per atom above another structure of this formula, one from the Materials Project in space group P1."]}, "run_times": {"this_property": ["r²SCAN+SOC single point with band energies (20 atoms, 48 k-points, with a search for the band edges over many further k-points): 16 s on 16 vCPUs (AMD EPYC)."]}}